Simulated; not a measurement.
{"material": "MoRh3", "structure_type": "space group P6_3/mmc", "space_group": "P6_3/mmc (194)", "method": "Plane-wave PAW DFT, on a perfect, fully ordered crystal. r²SCAN, PBEsol and RPBE each relaxed it at 0 K within its space group, and searched its primitive cell for a lower electronic or magnetic state. Each keeps its own lattice. The main method is r²SCAN, whose lattice and moments any further method takes, with no such search. Spin–orbit coupling is left out unless it's named. Each film or square line is a flawless single crystal at 295 K, with the bulk's bands, and with walls that are assumed to scatter every electron diffusely. Grain boundaries, liners, surface states and confinement are left out, so the narrowest widths only show that model's limit. It's solved in the relaxation-time approximation, in which each state takes the transport time of the nearest patch of the Fermi surface in the bulk's full Boltzmann solution for scattering by phonons. A mean is over 192 evenly spread orientations, as for long grains in series.", "lab_check": "This model passed its lab check on elemental metals' films. With diffuse faces the main method differed from 16 measured rises in resistivity of thin single-crystal films, of 6 elemental metals and nearly all from one laboratory, by 39% on average (12 too low), where our limit for passing is 50%, and gave about half of the one magnet's. It differed from 12 less certain values by a factor of 1.5 on average. An earlier study of this model missed a stricter limit on more films. Lines are unchecked. No compound has a firm check.", "conventional_cell_by_method": {"r²SCAN": {"a_A": 5.4617, "c_A": 4.3365}, "PBEsol": {"a_A": 5.4317, "c_A": 4.3189}, "RPBE": {"a_A": 5.5293, "c_A": 4.3885}}, "primitive_cell_in_r²SCAN": {"vectors_A": [[5.4617, 0.0, 0.0], [-2.7309, 4.73, 0.0], [0.0, 0.0, 4.3365]], "fractional_sites": [["Mo", 0.3333, 0.6667, 0.25], ["Mo", 0.6667, 0.3333, 0.75], ["Rh", 0.8332, 0.6664, 0.25], ["Rh", 0.3336, 0.1668, 0.25], ["Rh", 0.8332, 0.1668, 0.25], ["Rh", 0.1668, 0.3336, 0.75], ["Rh", 0.6664, 0.8332, 0.75], ["Rh", 0.1668, 0.8332, 0.75]]}, "largest_difference_from_a_fuller_solution_on_the_Cartesian_axes_at_5_to_20_nm_percent": {"r²SCAN": 0.8, "PBEsol": 0.8, "RPBE": 0.7, "r²SCAN with spin–orbit coupling": 0.7}, "widths_nm": [2, 3, 4, 5, 7, 10, 15, 20, 30, 50], "mean_resistivity_uohm_cm": {"r²SCAN": {"bulk": 19.6, "film": [43.6, 36.3, 32.4, 30.0, 27.1, 24.9, 23.1, 22.2, 21.3, 20.6], "line": [68.2, 52.5, 44.6, 39.7, 34.0, 29.7, 26.3, 24.6, 22.9, 21.6]}, "PBEsol": {"bulk": 17.3, "film": [40.3, 33.3, 29.6, 27.3, 24.5, 22.4, 20.6, 19.8, 18.9, 18.2], "line": [64.5, 49.3, 41.5, 36.7, 31.2, 27.1, 23.8, 22.1, 20.4, 19.1]}, "RPBE": {"bulk": 21.1, "film": [45.7, 38.2, 34.2, 31.7, 28.8, 26.5, 24.6, 23.7, 22.8, 22.1], "line": [70.9, 54.8, 46.6, 41.6, 35.8, 31.4, 27.9, 26.2, 24.4, 23.1]}, "r²SCAN with spin–orbit coupling": {"bulk": 20.4, "film": [44.7, 37.3, 33.3, 30.9, 28.0, 25.7, 23.9, 23.0, 22.1, 21.4], "line": [69.6, 53.7, 45.6, 40.7, 35.0, 30.6, 27.2, 25.4, 23.7, 22.4]}}, "least_and_most_of_the_orientations_tried_in_r²SCAN_uohm_cm": {"film": {"5 nm": [25.2, 32.6], "10 nm": [22.5, 26.0], "20 nm": [20.9, 22.7]}, "line": {"5 nm": [30.0, 41.9], "10 nm": [25.2, 30.7], "20 nm": [22.4, 25.1]}}, "by_top_face_in_r²SCAN_uohm_cm": {"(0001), with the current along [11-20]": {"film": {"5 nm": 27.7, "10 nm": 23.9, "20 nm": 21.8}, "line": {"5 nm": 38.9, "10 nm": 29.4, "20 nm": 24.6}}, "(0001), with the current at right angles to [11-20]": {"film": {"5 nm": 27.7, "10 nm": 23.9, "20 nm": 21.8}, "line": {"5 nm": 38.1, "10 nm": 29.3, "20 nm": 24.5}}, "(10-10), with the current along [0001]": {"film": {"5 nm": 25.2, "10 nm": 22.5, "20 nm": 20.9}, "line": {"5 nm": 30.1, "10 nm": 25.2, "20 nm": 22.4}}, "(10-10), with the current at right angles to [0001]": {"film": {"5 nm": 31.1, "10 nm": 25.6, "20 nm": 22.7}, "line": {"5 nm": 38.9, "10 nm": 29.4, "20 nm": 24.6}}, "(11-20), with the current along [0001]": {"film": {"5 nm": 25.3, "10 nm": 22.5, "20 nm": 20.9}, "line": {"5 nm": 30.0, "10 nm": 25.2, "20 nm": 22.4}}, "(11-20), with the current at right angles to [0001]": {"film": {"5 nm": 30.9, "10 nm": 25.6, "20 nm": 22.6}, "line": {"5 nm": 38.1, "10 nm": 29.3, "20 nm": 24.5}}, "(10-11), with the current along [-12-10]": {"film": {"5 nm": 30.2, "10 nm": 25.0, "20 nm": 22.3}, "line": {"5 nm": 39.4, "10 nm": 29.8, "20 nm": 24.8}}, "(10-11), with the current at right angles to [-12-10]": {"film": {"5 nm": 32.6, "10 nm": 26.0, "20 nm": 22.6}, "line": {"5 nm": 41.2, "10 nm": 30.3, "20 nm": 24.8}}}, "mean_resistivity_of_a_10_nm_line": {"range_across_methods_as_percent_of_their_mean": 15.0, "over_copper's_in_the_same_functional": {"r²SCAN": 3.66, "PBEsol": 3.37, "RPBE": 3.62, "r²SCAN with spin–orbit coupling": 3.77}}, "mean_resistivity_of_a_5_nm_line": {"range_across_methods_as_percent_of_their_mean": 12.0, "over_copper's_in_the_same_functional": {"r²SCAN": 2.73, "PBEsol": 2.56, "RPBE": 2.7, "r²SCAN with spin–orbit coupling": 2.8}}, "run_times": ["r²SCAN relaxation of the crystal, with a search for lower electronic states, in the DFT code (8 atoms): 128 s on 32 vCPUs (Intel Xeon).", "PBEsol relaxation of the crystal, with a search for lower electronic states, in the DFT code (8 atoms): 84 s on 32 vCPUs (Intel Xeon).", "RPBE relaxation of the crystal, with a search for lower electronic states, in the DFT code (8 atoms): 38 s on 32 vCPUs (AMD EPYC).", "r²SCAN phonons and phonon-limited resistivity, in the DFT code (8 atoms): 1,473 s on 32 vCPUs (Intel Xeon).", "PBEsol phonons and phonon-limited resistivity, in the DFT code (8 atoms): 3,872 s on 32 vCPUs (Intel Xeon).", "RPBE phonons and phonon-limited resistivity, in the DFT code (8 atoms): 1,322 s on 32 vCPUs (Intel Xeon).", "r²SCAN with spin–orbit coupling phonons and phonon-limited resistivity, in the DFT code (8 atoms): 23,029 s on 32 vCPUs (Intel Xeon)."]}